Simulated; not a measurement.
{"formula": "Ge2OF4", "space_group": "Cc", "property": "large polarons", "method": {"name": "r²SCAN+rVV10, by Fröhlich's model and Feynman's solution of it, from the band masses, the Born charges and the vibrations at Γ, with the response to a field in r²SCAN", "program": "dft", "known_error": "In our tests on six simple semiconductors and halides, the electrons' coupling lay within 20% of the value that follows from measurements in five (listed by Devreese, arXiv:cond-mat/0004497) and was half of it in CuCl (whose measured phonon we took from memory), and holes, edges of d or f bands and compounds of Pb, Bi or Po weren't tested."}, "notes": ["Masses are in electron masses, at the polar phonons' energy from each band edge, and α is the Fröhlich coupling. The model leaves out short-range forces, which can trap a carrier whatever its α.", "Here k is in the reciprocal vectors of the cell that is given.", "The remaining notes are on the crystal's structure and ground state.", "The gap of a halide in r²SCAN+rVV10 is typically 25 to 35% too narrow, by our tests."], "caution": "Some of these results are doubtful; see the notes after them.", "structure": {"cell": {"a": 5.458, "b": 18.703, "c": 5.25, "beta": 121.46}, "sites": [["Ge", "4a", 0, 0.0539, 0], ["Ge", "4a", 0.0361, 0.335, 0.6985], ["O", "4a", 0.249, 0.1264, 0.1844], ["F", "4a", 0.0463, 0.3283, 0.3803], ["F", "4a", 0.1176, 0.253, 0.8659], ["F", "4a", 0.2304, 0.0105, 0.8584], ["F", "4a", 0.3431, 0.3844, 0.9287]], "relaxed_in": "r²SCAN+rVV10", "starting_structure": "a calculated one from the Alexandria database"}, "values": {"electron_frohlich_coupling": 7.59, "electron_polaron_binding_meV": null, "electron_polaron_mass_m_e": null, "hole_frohlich_coupling": 15.8, "hole_polaron_binding_meV": null, "hole_polaron_mass_m_e": null, "mean_longitudinal_polar_phonon_meV": 37}, "ground_state": {"method": "r²SCAN+rVV10", "program": "dft", "energy_above_hull_meV_per_atom": 121, "magnetic_order": "none"}, "notes_on_the_results": {"notes": ["ε∞ is 2.40 and ε₀ is 6.18, and 1/ε∞ − 1/ε₀, as a mean over directions, is 0.253. The longitudinal polar modes that screen most lie between 8 and 93 meV. One mean stands for them only roughly.", "Electrons, at the zone-boundary point k = (0, 1, 0): the conductivity mass is 1.8, and α uses ⟨√m⟩² = 2.0. Summed over the polar modes, α is 7.59, and with a mean phonon of 37 meV the length √(ħ/2mω) is 7.2 Å. The polaron is bound by 331 meV, and its mass is 68. By direction and band, the masses run from about 1.0 to 3.8 or more, so one mass stands for them only roughly. The polaron's binding and mass count as no value, since so strongly coupled a carrier may well trap itself and hop, which a large polaron's model doesn't describe.", "Holes, at the zone-boundary point k = (0.5, 0.5, 0): the conductivity mass is 5.6, and α uses ⟨√m⟩² = 8.8. Summed over the polar modes, α is 15.80, and with a mean phonon of 37 meV the length √(ħ/2mω) is 3.4 Å. The polaron is bound by 1080 meV, and its mass is 19000. With the band's anisotropy, the coupling is taken to add to the polaron's mass as α = 21.00 would in a round band. By direction and band, the masses run from about 3.5 to 160 or more, so one mass stands for them only roughly. The polaron's binding and mass count as no value, since so strongly coupled a carrier may well trap itself and hop, which a large polaron's model doesn't describe. Another valley at a point near k = (0.22, 0, −0.38), 0.10 eV further from the gap, is left out.", "The stiffness against its softest strain is too small, or too uncertain, to tell whether the structure is mechanically stable.", "The remaining notes are on the crystal's structure and ground state.", "The crystal's relaxation moved far from the starting structure."]}, "run_times": {"this_property": ["r²SCAN+rVV10 finite-difference Γ-point phonons with their ground state (14 atoms, 48 k-points): 3.2 min on 16 vCPUs (Intel Xeon).", "r²SCAN DFPT permittivity and Born charges with their ground state (14 atoms, 48 k-points, further k-points of its own for the field's response): 11 s on 16 vCPUs (AMD EPYC).", "r²SCAN+rVV10 single point with band energies, 2 runs (14 atoms, 48 k-points): 17 s (bands at 105 k-points) and 38 s (bands at 189 k-points) on 16 vCPUs (Intel Xeon).", "r²SCAN+rVV10 single point with band energies, 3 runs (14 atoms, 48 k-points, bands at 17 k-points): 8 to 9 s each on 4 vCPUs (AMD EPYC), summing to 26 s.", "Together these used 71 vCPU-minutes."]}}